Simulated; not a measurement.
{"formula": "Gd2(CN2)NI", "space_group": "Cmmm", "property": "relaxed structure and formation energy", "method": {"name": "r²SCAN", "program": "dft", "known_error": "On compounds other than oxides and halides in our tests, it missed measured formation enthalpies by 0.06 eV per atom and volumes by 1.6% on average. Its competing phases and elements may have used any of our builds. Put on one zero, their energies agreed within 0.13 meV per atom in nine of ten, but about one magnetic run in fifty ended in another state."}, "notes": ["A learned potential took the relaxation's first steps, and DFT finished it. No distortion of lower symmetry was looked for, except any that an order of spins or orbitals brings, so the crystal may be unstable against one.", "The values with spin–orbit coupling rest on a further run, with no atom moved and the spins started along c. All the others leave it out.", "The hull is built from a list of measured and predicted phases of these elements, in the same method. Most of those were relaxed by a learned potential and then loosely by DFT, which in a few left the potential's cell as it was.", "A label such as Gd1 counts that element's sites, in the structure's order.", "Our list of phases has no other structure of this formula, so none was compared.", "Its gap is called direct or indirect in the zone of the magnetic cell, which is twice as large as the crystal's primitive cell and folds its bands.", "The gap in r²SCAN is typically 20 to 30% too narrow, by our tests.", "r²SCAN can choose the wrong magnetic order, or give one to a crystal that really has none."], "values": {"formation_energy_eV_per_atom": -1.325, "energy_above_hull_meV_per_atom": 0, "cohesive_energy_eV_per_atom": 5.79, "band_gap_eV": 1.96, "gap_is_direct": true, "least_direct_gap_eV": 1.96, "density_g_per_cm3": 6.71, "volume_Å3_per_atom": 17.51, "magnetic_order": "antiferromagnetic", "kind_of_order_is_decided_in_this_method": true, "net_moment_μB_per_formula_unit": 0.0, "formation_energy_with_spin_orbit_eV_per_atom": -1.321, "band_gap_with_spin_orbit_eV": 1.96, "dimensions_of_bonding": 3, "is_polar": false, "nearest_neighbours_Å": {"C–N": 1.23, "Gd–N": 2.25, "Gd–I": 3.22}, "neighbours": {"Gd1": "4 N (2 at 2.25 and 2 at 2.57 Å, the nearest two 118° apart) and 4 I at 3.37 Å [GdN₄I₄ square antiprism]", "Gd2": "6 N (2 at 2.27 and 4 at 2.59 Å, the nearest two 78° apart) and 1 I at 3.22 Å", "C": "2 N at 1.23 Å (180° apart)", "N1": "4 Gd (2 at 2.25 and 2 at 2.27 Å)", "N2": "1 C at 1.23 Å and 3 Gd (1 at 2.57 and 2 at 2.59 Å)", "I": "5 Gd (1 at 3.22 and 4 at 3.37 Å) and 1 I at 3.52 Å"}, "shortest_distances_of_other_pairs_Å": {"Gd–C": 3.38, "Gd–Gd": 3.53}, "lowest_mixture_of_other_formulas": [{"formula": "Gd2(CN2)3", "space_group": "C2/m", "share_of_atoms": 0.524, "formation_energy_eV_per_atom": -0.894, "structure_is_by_analogy": true}, {"formula": "Gd2NI3", "space_group": "P-1", "share_of_atoms": 0.286, "formation_energy_eV_per_atom": -1.723, "structure_is_by_analogy": true}, {"formula": "GdN", "space_group": "Fm-3m", "share_of_atoms": 0.191, "formation_energy_eV_per_atom": -1.779, "structure_is_from": "the Materials Project"}], "energy_above_that_mixture_meV_per_atom": -26}, "structure": {"cell": {"a": 9.448, "b": 13.491, "c": 3.846}, "sites": [["Gd", "4g", 0.2258, 0, 0], ["Gd", "4j", 0, 0.3691, 0.5], ["C", "4e", 0.25, 0.25, 0], ["N", "4h", 0.3491, 0, 0.5], ["N", "8p", 0.1723, 0.3232, 0], ["I", "4j", 0, 0.1305, 0.5]], "relaxed_in": "r²SCAN", "before_relaxation": {"source": "a calculated one, made by putting other elements into a structure from the Materials Project or the Crystallography Open Database and relaxing it with the learned potential PET-OMat", "space_group": "Cmmm", "cell": {"a": 9.473, "b": 13.516, "c": 3.871}, "sites": [["Gd", "4g", 0.227, 0, 0], ["Gd", "4j", 0, 0.3694, 0.5], ["C", "4e", 0.25, 0.25, 0], ["N", "4h", 0.3496, 0, 0.5], ["N", "8p", 0.1718, 0.3235, 0], ["I", "4j", 0, 0.1302, 0.5]]}}, "notes_on_the_results": {"notes": ["Through its 4 N and 4 I, Gd1 shares faces with 3 Gd, edges with 6 Gd, and corners with 4 Gd. Through its 6 N and 1 I, Gd2 shares edges with 7 Gd, and corners with 4 Gd. That count leaves out C.", "The formation energy is relative to ferromagnetic hcp Gd, graphite, N₂ molecules and solid I₂.", "The relaxed crystal is itself among the listed phases, one built by analogy with a form of Ce₂CN₃Cl."]}, "run_times": {"relaxation_and_ground_state": ["r²SCAN single point, 19 runs (spin-polarised): from 17 s (14 atoms, 32 k-points, light settings) to 43 s (28 atoms, 16 k-points, light settings) on 4 vCPUs (Intel Xeon), summing to 9.0 min.", "r²SCAN single point, 11 runs (spin-polarised): from 7 s (28 atoms, 24 k-points, light settings) to 66 s (28 atoms, 75 k-points) on 16 vCPUs, summing to 3.5 min.", "r²SCAN relaxation (14 atoms, 40 k-points, spin-polarised, 6 steps): 11 s on 16 vCPUs (AMD EPYC).", "r²SCAN single point with band energies, 3 runs (28 atoms, spin-polarised): from 13 s (16 k-points, bands at 9 k-points) to 60 s (75 k-points, bands at 31 k-points) on 16 vCPUs, summing to 93 s.", "r²SCAN+SOC single point with band energies (28 atoms, 16 k-points, bands at 9 k-points): 49 s on 16 vCPUs (Intel Xeon).", "Together these used 2.2 vCPU-hours."]}}